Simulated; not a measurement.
{"formula": "CaBr2", "space_group": "Pnnm", "property": "relaxed structure and ground state", "method": {"name": "PBE0", "program": "dft", "in_general": "The crystal is relaxed with density functional theory in a plane-wave PAW code, using PBE0, a hybrid functional with a quarter of exact exchange, with spin. DFT starts from a learned potential's guess (PET-MAD or PET-OMat) where that lies near the starting structure, and from the starting structure too where the guess goes far. A few collinear magnetic orders are tried wherever a moment survives, and the relaxation keeps the starting symmetry unless such an order lowers it. All this is at 0 K, for perfectly ordered crystals, without zero-point energy, spin–orbit coupling, a Hubbard U or long-range dispersion forces. Here r²SCAN relaxes each crystal first and searches its magnetic orders. PBE0 then relaxes it again on a coarser k-mesh, and its energy is corrected to the usual mesh by the change that r²SCAN shows between the two. In HSE06, where we tested it, that leaves an error of about 2 meV per atom in an insulator, and up to 20 in a metal. Where both functionals give a crystal no moments and a gap of over 0.15 eV, and r²SCAN shows that the coarser mesh displaces its structure, that is corrected in the same way."}, "values": {"volume_Å3_per_atom": 33.66, "density_g_per_cm3": 3.29, "formation_energy_eV_per_atom": -2.236, "band_gap_eV": 6.57, "least_direct_gap_eV": 6.57, "magnetic_order": "none"}, "structure": {"cell": {"a": 6.642, "b": 6.953, "c": 4.373}, "sites": [["Ca", "2a", 0, 0, 0], ["Br", "4g", 0.2708, 0.3331, 0]], "relaxed_in": "PBE0", "starting_structure": "a measured one from the Crystallography Open Database", "before_relaxation": {"space_group": "Pnnm", "cell": {"a": 6.584, "b": 6.871, "c": 4.342}, "sites": [["Ca", "2a", 0, 0, 0], ["Br", "4g", 0.275, 0.325, 0]]}}, "measured": ["Measured at an unlisted temperature: a = 6.584 Å, b = 6.871 Å and c = 4.342 Å (Brackett et al., Journal of Inorganic and Nuclear Chemistry 25, 1295, 1963; COD 4031227). The relaxed volume is 2.8% larger. In the measured cell, the relaxed fractional coordinates put every atom within 0.07 Å of its measured place."], "notes_on_the_results": {"notes": ["Relaxed CaBr₂: space group Pnnm, 6 atoms in the primitive cell, 33.66 Å³ per atom, 3.29 g/cm³", "Neighbours: Ca has 6 Br (4 at 2.91 and 2 at 2.93 Å) [CaBr₆ octahedron, angles 82 to 98°]. Br has 3 Ca (2 at 2.91 and 1 at 2.93 Å).", "Formation energy: −2.236 eV per atom, from fcc Ca (space group Fm-3m) and solid Br₂ (space group Cmce).", "Magnetism: no moments.", "r²SCAN had relaxed the crystal to 33.00 Å³ per atom.", "Band gap (PBE0): 6.57 eV, direct, at Γ. On this structure r²SCAN's gap is 5.15 eV, and direct."]}, "run_times": {"this_calculation": ["r²SCAN single point, 4 runs (6 atoms): from 7 s (16 k-points) to 11 s (180 k-points) on 4 vCPUs, summing to 36 s.", "r²SCAN relaxation (6 atoms, 48 k-points, 4 steps): 8 s on 4 vCPUs (Intel Xeon).", "PBE0 relaxation (6 atoms, 16 k-points, 4 steps): 9 s on 16 vCPUs (AMD EPYC).", "r²SCAN single point with band energies, 2 runs (6 atoms, 48 k-points): 6 s (bands at 4 k-points) and 12 s (bands at 78 k-points) on 4 vCPUs (AMD EPYC).", "PBE0 single point with band energies (6 atoms, 45 k-points, bands at 2 k-points): 11 s on 16 vCPUs (AMD EPYC).", "Together these used 9.5 vCPU-minutes."]}}